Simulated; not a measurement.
{"formula": "AgMgBr3", "space_group": "P-31m", "property": "refractive index and optical absorption", "method": {"name": "r²SCAN+rVV10 by independent particles, moved to HSE06's gap, without excitons, local fields, phonons or spin–orbit coupling", "program": "dft", "known_error": "In our tests on 54 crystals with direct gaps over 1.2 eV, it missed the refractive index measured below the gap by 3% on average, while Abbe numbers were about a quarter too high, and absorption near the edge was often only half the measured."}, "notes": ["The onsets share the error of HSE06's gap. In our tests on 80 compounds of Cu or Ag, HSE06 missed the measured gap by 0.35 eV on average, and was usually too narrow.", "The remaining notes are on the crystal's structure and ground state.", "r²SCAN+rVV10 puts Cu's and Ag's filled d levels too high, so such a compound's gap is typically 1 to 2 eV too narrow, and can close."], "caution": "Some of these results are doubtful; see the notes after them.", "structure": {"cell": {"a": 6.96, "c": 6.282}, "sites": [["Ag", "2e", 0, 0, 0.2399], ["Mg", "2c", "1/3", "2/3", 0], ["Br", "6k", 0.3727, 0, 0.2449]], "relaxed_in": "r²SCAN+rVV10", "starting_structure": "a calculated one from the Alexandria database"}, "values": {"refractive_index_at_long_wavelengths": 1.95, "electronic_permittivity": 3.79, "refractive_index_at_589_nm": 2.0, "refractive_index_at_589_nm_by_polarisation": {"across c": 2.02, "along c": 1.95}, "birefringence_at_long_wavelengths": 0.066, "birefringence_at_589_nm": 0.072, "abbe_number": 26, "onset_of_direct_absorption_at_1_per_μm_eV": 4.09, "onset_above_band_gap_eV": 0.09, "onset_of_direct_absorption_at_10_per_μm_eV": 4.85, "direct_absorption_at_589_nm_per_μm": 0, "efficiency_of_an_ideal_solar_cell_0.5_μm_thick_by_direct_absorption_percent": 0.0}, "ground_state": {"method": "r²SCAN+rVV10", "program": "dft", "energy_above_hull_meV_per_atom": 41, "magnetic_order": "none"}, "notes_on_the_results": {"notes": ["Every transition is moved up by 0.73 eV, which makes the least direct gap 4.07 eV, as in HSE06. The band gap in HSE06 is 4.00 eV, and without phonons nothing is absorbed between the two.", "The transition across r²SCAN+rVV10's least direct gap, at Γ, is allowed: its Kane energy 2|p|²/m is 4.13 eV, as a mean over polarisations (6.2 across c and 0.00 along c). That is summed over the 4 transitions within about 0.03 eV of the lowest.", "Some polarisation reaches 1 per μm at 4.07 eV, and at 4.28 eV all of them do, a spread of 0.21 eV. By axis, it is first reached at 4.07 eV across c and 4.28 eV along c.", "Up to 11 eV, the mean ε₂, smoothed by 0.1 eV, has peaks of 3.9 at 5.6 eV, 3.7 at 6.0 eV and 6.1 at 8.9 eV.", "Spin–orbit coupling, which is left out, narrows the band gap by 0.06 eV, and may move the onsets by as much.", "The remaining notes are on the crystal's structure and ground state.", "The crystal's strongest bonds, judged by their lengths, formed layers before its relaxation, and now form a three-dimensional network."]}, "run_times": {"this_property": ["HSE06 single point with band energies (10 atoms, 3×3×3 k-mesh, bands at 4 k-points): 18 s on 16 vCPUs (Intel Xeon).", "r²SCAN+rVV10 single point with independent-particle optics (10 atoms, 80 k-points, 98 bands, k·p interpolation between the k-points): 62 s on 4 vCPUs (Intel Xeon).", "r²SCAN+rVV10 single point with independent-particle optics (10 atoms, 80 k-points, 1 k-point for the optics, 22 empty bands): 30 s on 4 vCPUs (Intel Xeon).", "Together these used 11 vCPU-minutes."]}}